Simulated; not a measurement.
{"property": "hyperfine couplings of a paramagnetic defect, as ESR and ENDOR would see them", "host": "wurtzite AlN", "formula": "AlN", "defect": "Mg on a site of Al next to a vacancy of N", "symbol": "Mg_Al–v_N", "charge": -1, "spin_S": "1/2", "method": "Every coupling is calculated by DFT, and not measured, in the plane-wave PAW program VASP 6.6.1 (a patched build), with the tensors as in Szász, Hornos, Marsman and Gali (Phys. Rev. B 88, 075202). Each is under its method's name: the screened hybrid HSE06; DD-PBE0, an unscreened hybrid with a share of 1/ε∞ = 0.236 of exact exchange (with ε∞ from r²SCAN in our DFT code); the meta-GGA r²SCAN; or the GGA PBEsol. With less exact exchange a trapped carrier tends to spread further. The cell has 160 sites, on r²SCAN's lattice from our DFT code, with the Γ point alone, a cutoff of 405 eV and the PAW files Al_GW, Mg_pv and N. The starting structure and the spin came from an earlier search over sites, shapes and spins, in r²SCAN and HSE06 in our DFT code. HSE06 relaxed it at that spin, aiming at forces under 0.05 eV/Å. Each method was then made self-consistent at that one structure and spin, from HSE06's orbitals. To show the one k-point's error, which is probably smaller in the hybrids, PBEsol was also run on a 2×2×2 Monkhorst–Pack mesh. The contact term includes VASP's perturbative term for the core's polarisation at N, which VASP finds with a GGA's potential in every method. It leaves out the frozen core's polarisation at Al and Mg. The calculation is scalar-relativistic, with no spin–orbit coupling, and so has no g shift and no orbital term. It has no vibrations either. Nuclear spins, moments and abundances are from EasySpin's table, after Stone (IAEA INDC(NDS)-0658 and 0650).", "lab_check": "For nuclei other than transition-metal guests' own, the method passed its check against 73 measured couplings of 45 centres: HSE06's median error in a coupling's size was 7%, with 65 within 30%. DD-PBE0's was 7%, r²SCAN's 10% and PBEsol's 19%. HSE06's median error in 16 measured quadrupole couplings' sizes was 8%, and 58 of 71 centres had the point group of their source's model. Signs weren't checked, and many of the measured values were read from abstracts or from others' tables. Another 8 measured centres have no finished calculation.", "known_error": "In tests in HSE06 on a few centres, the largest coupling of the atom with the most spin changed by up to 7% in a cell twice as large (5 centres, in SiC, AlN, Si₃N₄ and HfO₂), by up to 3% with a higher cutoff and finer grids (9 centres), and by under 1% when relaxed further (10). In the first two of those tests, weaker couplings changed by up to 11% and 6%. All of those were at the Γ point. For five more centres in smaller cells of InGaZnO₄, In₂O₃ and ZnO, three of them at a mean-value point, the higher cutoff and finer grids changed none by over 4%. In narrower gaps the spin reaches further, and the errors are larger: for Se⁺ in Si, in PBEsol, 512 sites on a mesh changed the nearest Si's coupling by about 20%, and a weaker one by over a factor of two. Each PAW file was tested on a few small radicals or free ions, against all-electron X2C in PySCF in the same functional, with the coupling's operator by our own code. Each isotope below has VASP's error in a for the worst test with s-like spin, and for the worst with pure p or d spin, whose a comes from polarisation alone, where there was such a test. Those errors are percentages of the all-electron HSE06 value, and a positive one lies on the side away from zero. With p or d spin, much of r²SCAN's and PBEsol's difference from HSE06 in a is this error in the core's treatment, so b and the atoms' spins compare the functionals more fairly. The field gradients weren't tested in that way. Quadrupole couplings of B, Zn, Ga, Ge and In may be somewhat off. Searching 61 defects again, with three times the random moves, found a lower state at 7 of their 183 stable charges (4%).", "definitions": "Couplings are for H = S·A·I, with the state's whole spin S, and include the sign of the isotope's magnetic moment. The isotropic part a is the contact term. The axial part b is half of the dipolar principal value of largest size, so an axial tensor has a + 2b along its axis and a − b across it. At g = 2, 28.0 MHz splits a line by 1 mT. Vzz is the electric field gradient's principal value of largest size, and η is |Vxx − Vyy|/|Vzz|. In the methods other than HSE06, b and Vzz are from the principal values whose axes lie nearest to HSE06's. An atom's spin is the net spin, in electrons, of all the space that is nearer to it than to any other atom, so a vacancy's is shared among its neighbours. The parts by angular momentum are those within its PAW sphere, which misses much of a diffuse orbital and can take in some of a neighbour's. Places are in Å from the defect's middle. They and the axes are in the Cartesian frame of the primitive cell below. A small v is a vacancy.", "notes": ["The quadrupole coupling of Al may be somewhat too small, through its PAW file."], "structure_in_HSE06": {"in_words": "One Mg lies on a 4-fold site of Al, with 3 N at 2.03 to 2.07 Å. A 4-fold site of N is empty, 1.80 Å from the Mg.", "atoms_as_element_x_y_z_spin": ["Mg -0.75 0.43 0.27 0.06", "Al 2.25 0.36 0.38 0.13", "Al 0.82 -2.14 0.38 0.13", "Al 0.71 -0.41 -2.22 0.28", "N -2.46 -0.49 -0.31 0.01", "N -0.81 2.37 -0.31 0.01", "N -0.79 0.45 2.34 0.01"]}, "spin_on_all_atoms_by_element": {"HSE06": {"Al": 0.66, "Mg": 0.06, "N": 0.28}, "DD-PBE0": {"Al": 0.66, "Mg": 0.06, "N": 0.28}, "r²SCAN": {"Al": 0.66, "Mg": 0.06, "N": 0.28}, "PBEsol": {"Al": 0.66, "Mg": 0.06, "N": 0.29}, "PBEsol on the mesh": {"Al": 0.65, "Mg": 0.06, "N": 0.29}}, "isotopes": {"²⁵Mg": {"I": "5/2", "γ/2π_MHz/T": -2.608, "Q_barn": 0.199, "natural_abundance_percent": 10.0, "tests_on_radicals": {"with s-like spin": {"all_electron_a_in_HSE06_MHz": -177, "VASP's_error_percent": {"HSE06": 0, "r²SCAN": -6, "PBEsol": 0}}, "VASP's_error_in_b_in_HSE06_percent": 1}}, "²⁷Al": {"I": "5/2", "γ/2π_MHz/T": 11.103, "Q_barn": 0.1466, "natural_abundance_percent": 100.0, "tests_on_radicals": {"with s-like spin": {"all_electron_a_in_HSE06_MHz": 640, "VASP's_error_percent": {"HSE06": -1, "r²SCAN": -5, "PBEsol": 0}}, "with pure p spin": {"all_electron_a_in_HSE06_MHz": -118, "VASP's_error_percent": {"HSE06": 4, "r²SCAN": 11, "PBEsol": -4}}, "VASP's_error_in_b_in_HSE06_percent": 0}}, "¹⁴N": {"I": "1", "γ/2π_MHz/T": 3.078, "Q_barn": 0.02044, "natural_abundance_percent": 99.632, "tests_on_radicals": {"with s-like spin": {"all_electron_a_in_HSE06_MHz": 127, "VASP's_error_percent": {"HSE06": 2, "r²SCAN": 13, "PBEsol": 5}}, "with pure p spin": {"all_electron_a_in_HSE06_MHz": 26.2, "VASP's_error_percent": {"HSE06": 6, "r²SCAN": 67, "PBEsol": 22}}, "VASP's_error_in_b_in_HSE06_percent": 3}}}, "about_the_shells": "No symmetry was imposed on the runs. The approximate point group has those of the crystal's operations that keep the nearby atoms within 0.07 Å (0.2 Å in a flexible network, if its bonds match), and the main spins and their couplings within 15%, in HSE06 or on a mesh if one was run. Spins and tensors are averaged over it, since the supercell and its k-point often have less symmetry than the defect. Where they split like nuclei by more than that, the group found is too low. A shell is the nuclei of one element that lie about as far from the defect's middle and whose principal values match within about 5% of the largest, by symmetry or by chance. Its values are their mean, and its place, neighbours and axis are those of one of them. Only the defect's own atoms, those with the most spin and the most strongly coupled are given, and none that lies nearly as close to the defect's image in the next cell. The values are for one frozen structure, whose spin can be gathered on fewer atoms than ESR finds. A real centre that hops or tunnels between like distortions shows their average, and one on another of the host's sites may differ.", "approximate_point_group": "Cs", "shells": [{"nucleus": "²⁵Mg", "count": 1, "role": "the defect's own", "place_Å": "-0.74 0.43 0.27", "from_the_nearest_atom_with_the_most_spin_Å": 3.0, "neighbours": "3 N at 2.03 to 2.07 Å", "spin_on_each_atom": {"HSE06": 0.06, "DD-PBE0": 0.06, "r²SCAN": 0.056, "PBEsol": 0.06, "PBEsol on the mesh": 0.06}, "spin_in_its_sphere_in_HSE06": {"p": 0.002, "d": 0.004}, "isotropic_a_MHz": {"HSE06": 0.52, "DD-PBE0": 0.47, "r²SCAN": 0.95, "PBEsol": -0.65, "PBEsol on the mesh": -1.32}, "axial_b_MHz": {"HSE06": -0.76, "DD-PBE0": -0.75, "r²SCAN": -0.88, "PBEsol": -0.61, "PBEsol on the mesh": -0.65}, "principal_values_in_HSE06_MHz": [1.39, 1.16, -0.99], "axis_of_b_in_HSE06": "-0.18 0.11 0.98", "quadrupole_coupling_eQVzz/h_MHz": {"HSE06": 10.1, "DD-PBE0": 10.1, "r²SCAN": 9.97, "PBEsol": 10.0, "PBEsol on the mesh": 9.82}, "η_in_HSE06": 0.25}, {"nucleus": "²⁷Al", "count": 1, "role": "the one with the most spin in HSE06", "place_Å": "0.71 -0.41 -2.22", "neighbours": "3 N at 1.90 Å", "spin_on_each_atom": {"HSE06": 0.276, "DD-PBE0": 0.275, "r²SCAN": 0.285, "PBEsol": 0.25, "PBEsol on the mesh": 0.247}, "spin_in_its_sphere_in_HSE06": {"s": 0.045, "p": 0.066, "d": 0.005}, "isotropic_a_MHz": {"HSE06": 413, "DD-PBE0": 412, "r²SCAN": 435, "PBEsol": 374, "PBEsol on the mesh": 373}, "axial_b_MHz": {"HSE06": 26.7, "DD-PBE0": 26.6, "r²SCAN": 27.2, "PBEsol": 23.8, "PBEsol on the mesh": 23.4}, "principal_values_in_HSE06_MHz": [467, 387, 386], "axis_of_b_in_HSE06": "-0.11 0.06 0.99", "quadrupole_coupling_eQVzz/h_MHz": {"HSE06": 3.09, "DD-PBE0": 3.12, "r²SCAN": 2.73, "PBEsol": 3.58, "PBEsol on the mesh": 3.62}, "η_in_HSE06": 0.91}, {"nucleus": "²⁷Al", "count": 2, "place_Å": "0.82 -2.14 0.38", "from_the_nearest_atom_with_the_most_spin_Å": 3.12, "neighbours": "3 N at 1.90 to 1.94 Å", "spin_on_each_atom": {"HSE06": 0.134, "DD-PBE0": 0.134, "r²SCAN": 0.131, "PBEsol": 0.13, "PBEsol on the mesh": 0.129}, "spin_in_its_sphere_in_HSE06": {"s": 0.009, "p": 0.021, "d": 0.011}, "isotropic_a_MHz": {"HSE06": 89.5, "DD-PBE0": 90.0, "r²SCAN": 84.6, "PBEsol": 91.0, "PBEsol on the mesh": 93.9}, "axial_b_MHz": {"HSE06": 11.7, "DD-PBE0": 11.7, "r²SCAN": 12.2, "PBEsol": 10.3, "PBEsol on the mesh": 10.3}, "principal_values_in_HSE06_MHz": [113, 79.6, 75.9], "axis_of_b_in_HSE06": "0.41 0.86 0.30", "quadrupole_coupling_eQVzz/h_MHz": {"HSE06": 5.42, "DD-PBE0": 5.44, "r²SCAN": 5.05, "PBEsol": 5.29, "PBEsol on the mesh": 5.2}, "η_in_HSE06": 0.45}, {"nucleus": "¹⁴N", "count": 1, "place_Å": "-0.85 0.49 -2.81", "from_the_nearest_atom_with_the_most_spin_Å": 1.9, "neighbours": "4 Al at 1.88 to 1.90 Å", "spin_on_each_atom": {"HSE06": 0.053, "DD-PBE0": 0.053, "r²SCAN": 0.055, "PBEsol": 0.051, "PBEsol on the mesh": 0.051}, "spin_in_its_sphere_in_HSE06": {"s": 0.008, "p": 0.029}, "isotropic_a_MHz": {"HSE06": 25.6, "DD-PBE0": 25.5, "r²SCAN": 27.6, "PBEsol": 24.0, "PBEsol on the mesh": 25.3}, "core's_part_of_a_in_HSE06_MHz": -1.78, "axial_b_MHz": {"HSE06": 2.34, "DD-PBE0": 2.34, "r²SCAN": 2.43, "PBEsol": 2.16, "PBEsol on the mesh": 2.1}, "principal_values_in_HSE06_MHz": [30.3, 23.4, 23.1], "axis_of_b_in_HSE06": "0.51 -0.30 0.80", "quadrupole_coupling_eQVzz/h_MHz": {"HSE06": -0.07, "DD-PBE0": -0.07, "r²SCAN": -0.06, "PBEsol": -0.03, "PBEsol on the mesh": -0.04}}, {"nucleus": "¹⁴N", "count": 2, "place_Å": "0.75 -2.26 2.29", "from_the_nearest_atom_with_the_most_spin_Å": 4.87, "neighbours": "4 Al at 1.87 to 1.91 Å", "spin_on_each_atom": {"HSE06": 0.046, "DD-PBE0": 0.046, "r²SCAN": 0.048, "PBEsol": 0.045, "PBEsol on the mesh": 0.044}, "spin_in_its_sphere_in_HSE06": {"s": 0.007, "p": 0.023}, "isotropic_a_MHz": {"HSE06": 21.6, "DD-PBE0": 21.6, "r²SCAN": 23.4, "PBEsol": 19.7, "PBEsol on the mesh": 20.8}, "core's_part_of_a_in_HSE06_MHz": -1.41, "axial_b_MHz": {"HSE06": 1.88, "DD-PBE0": 1.88, "r²SCAN": 1.99, "PBEsol": 1.75, "PBEsol on the mesh": 1.68}, "principal_values_in_HSE06_MHz": [25.3, 19.8, 19.6], "axis_of_b_in_HSE06": "-0.19 -0.63 0.76", "quadrupole_coupling_eQVzz/h_MHz": {"HSE06": -0.08, "DD-PBE0": -0.08, "r²SCAN": -0.09, "PBEsol": -0.09, "PBEsol on the mesh": -0.1}}, {"nucleus": "²⁷Al", "count": 1, "place_Å": "-0.82 0.48 -4.68", "from_the_nearest_atom_with_the_most_spin_Å": 3.04, "neighbours": "4 N at 1.88 to 1.89 Å", "spin_on_each_atom": {"HSE06": 0.009, "DD-PBE0": 0.009, "r²SCAN": 0.009, "PBEsol": 0.009, "PBEsol on the mesh": 0.01}, "spin_in_its_sphere_in_HSE06": {"s": 0.002, "p": 0.003, "d": 0.001}, "isotropic_a_MHz": {"HSE06": 17.6, "DD-PBE0": 17.7, "r²SCAN": 19.1, "PBEsol": 18.7, "PBEsol on the mesh": 21.4}, "axial_b_MHz": {"HSE06": 1.45, "DD-PBE0": 1.45, "r²SCAN": 1.54, "PBEsol": 1.42, "PBEsol on the mesh": 1.48}, "principal_values_in_HSE06_MHz": [20.5, 16.2, 16.0], "axis_of_b_in_HSE06": "-0.31 0.18 0.93", "quadrupole_coupling_eQVzz/h_MHz": {"HSE06": -0.82, "DD-PBE0": -0.82, "r²SCAN": -0.81, "PBEsol": -0.82, "PBEsol on the mesh": -0.84}, "η_in_HSE06": 0.99}, {"nucleus": "¹⁴N", "count": 2, "place_Å": "2.30 0.46 -2.79", "from_the_nearest_atom_with_the_most_spin_Å": 1.9, "neighbours": "4 Al at 1.88 to 1.90 Å", "spin_on_each_atom": {"HSE06": 0.025, "DD-PBE0": 0.025, "r²SCAN": 0.024, "PBEsol": 0.026, "PBEsol on the mesh": 0.024}, "spin_in_its_sphere_in_HSE06": {"s": 0.004, "p": 0.013}, "isotropic_a_MHz": {"HSE06": 12.7, "DD-PBE0": 12.7, "r²SCAN": 12.9, "PBEsol": 13.0, "PBEsol on the mesh": 12.1}, "core's_part_of_a_in_HSE06_MHz": -0.77, "axial_b_MHz": {"HSE06": 1.12, "DD-PBE0": 1.13, "r²SCAN": 1.12, "PBEsol": 1.07, "PBEsol on the mesh": 1.02}, "principal_values_in_HSE06_MHz": [14.9, 11.7, 11.5], "axis_of_b_in_HSE06": "-0.60 -0.21 0.77", "quadrupole_coupling_eQVzz/h_MHz": {"HSE06": 0.13, "DD-PBE0": 0.13, "r²SCAN": 0.15, "PBEsol": 0.15, "PBEsol on the mesh": 0.14}, "η_in_HSE06": 0.87}, {"nucleus": "¹⁴N", "count": 1, "place_Å": "-0.79 0.45 2.34", "from_the_nearest_atom_with_the_most_spin_Å": 4.87, "neighbours": "3 Al at 1.85 Å and 1 Mg at 2.07 Å", "spin_on_each_atom": {"HSE06": 0.007, "DD-PBE0": 0.007, "r²SCAN": 0.007, "PBEsol": 0.009, "PBEsol on the mesh": 0.008}, "spin_in_its_sphere_in_HSE06": {"s": 0.001, "p": 0.003}, "isotropic_a_MHz": {"HSE06": 3.61, "DD-PBE0": 3.65, "r²SCAN": 3.64, "PBEsol": 3.93, "PBEsol on the mesh": 3.75}, "core's_part_of_a_in_HSE06_MHz": -0.16, "axial_b_MHz": {"HSE06": 0.32, "DD-PBE0": 0.33, "r²SCAN": 0.31, "PBEsol": 0.34, "PBEsol on the mesh": 0.32}, "principal_values_in_HSE06_MHz": [4.25, 3.31, 3.26], "axis_of_b_in_HSE06": "-0.60 0.34 0.72", "quadrupole_coupling_eQVzz/h_MHz": {"HSE06": -0.45, "DD-PBE0": -0.45, "r²SCAN": -0.44, "PBEsol": -0.39, "PBEsol on the mesh": -0.4}, "η_in_HSE06": 0.36}], "agreement_between_methods": {"about": "Each is against HSE06. The overlap is 1 − Σ|s − s′|/Σ(|s| + |s′|) over all atoms, and is 1 where their spins are the same. The counts and the mean are over the shells above that have a principal value of 5 MHz or more in HSE06, and the mean is of the changes' sizes, in the principal value whose axis lies nearest to that of HSE06's largest. DD-PBE0 has nearly HSE06's share of exact exchange in this host, so their agreement is little test.", "DD-PBE0": {"overlap_of_the_atoms'_spins": 1.0, "shells_with_the_same_sign_of_a": "6 of 6", "same_strongest_shell": true, "mean_change_in_the_largest_principal_value_percent": 0}, "r²SCAN": {"overlap_of_the_atoms'_spins": 0.98, "shells_with_the_same_sign_of_a": "6 of 6", "same_strongest_shell": true, "mean_change_in_the_largest_principal_value_percent": 6}, "PBEsol": {"overlap_of_the_atoms'_spins": 0.96, "shells_with_the_same_sign_of_a": "6 of 6", "same_strongest_shell": true, "mean_change_in_the_largest_principal_value_percent": 5}}, "host_crystal": {"space_group": "P6_3mc", "primitive_cell_Å": ["3.1071 0.0000 0.0000", "-1.5536 2.6908 0.0000", "0.0000 0.0000 4.9789"], "supercell_matrix": [[-4, 0, 0], [1, -2, 2], [2, 5, 0]], "nearest_image_Å": 12.4}, "run_times": ["a rough start in PBEsol or PBEsol+U, an HSE06 relaxation, and the couplings in HSE06 and then in the three other methods, and in PBEsol on a mesh, in VASP (159 atoms): 2,006 s on 16 vCPUs (Intel Xeon)."]}